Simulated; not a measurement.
{"step": "Si2Cl6* → SiCl2SiCl3* + Cl*", "covered_by": "Br*, 8 in the cell, or 5.2 a nm²", "face": "NbSi₂(10-12)", "about": "Part of a network of reactions for the thermal atomic layer deposition of NbSi2 on itself. The slab was cut from the crystal at rev-vdW-DF2's lattice (a = 4.810, c = 6.607 Å), and is 7.6 Å thick, with its lowest 52% of atoms held and Si outermost. In rev-vdW-DF2 it had the lowest surface energy, by only 1 to 3%, of 24 endings of 6 low-index faces that aren't polar, each in its smallest cell, at chemical potentials midway between those of the film's equilibria with its two neighbouring solids. In rev-vdW-DF2's tests of this slab with Cl, CO and an adatom, a finer k-mesh than the energies' moved an energy of adsorption by up to 0.006 eV (0.5%), a wider cell (where the site was the same) by 0.01 eV (1.0%), and more held layers by 0.03 eV (2.5%), where the percentages are of those energies' mean size.", "method": "Plane-wave PAW DFT in our DFT code. rev-vdW-DF2 made the structures and vibrations, from starts that learned potentials proposed, and r²SCAN+rVV10, optB88-vdW and RPBE are single points on those structures. optB88-vdW is close kin to rev-vdW-DF2, so their agreement shows little. RPBE has no dispersion, so it binds large fragments too weakly, to the slab and to each other. A star marks what is adsorbed. Energies are electronic, with no zero-point energy unless they say so. PET-MAD ran with D3 dispersion. The slab is Nb27Si60, with its lowest 45 atoms held, in a cell of 1.53 nm² by 27.5 Å, with a dipole correction. Its k-mesh is 2×2 shifted for structures and 3×3 shifted for energies, which are extrapolated from a Gaussian smearing of 0.2 eV. Each energy had a search for lower electronic states. rev-vdW-DF2's also tested for a magnet, and the other methods have spin only where it found one. In a bond or a structure the slab's atoms are marked (s) and the layer's (l), and z is from the slab's highest atom under the layer alone. Atoms count as bonded within 1.22 times the sum of their covalent radii plus 0.1 Å, and hollows of different stacking aren't told apart. Wavenumbers are with the slab held still, so by the reduced mass the stretch of a bond to one of its atoms is too low, by up to about half where that atom is much the lighter. The layer is held still too, so the stretch of a heavy atom's bond to one of its light atoms can be several times too low. The layer's copies are spectators, and whatever the equation names is added to them. Every structure has that same count, which stay whole on the slab but are arranged anew, and its energy is taken against the layer alone, as its own search arranged it, which needn't be the lowest way. What is added can squeeze the spectators into the rest of a small cell, which can cost more than on a wide face at this coverage. Only a metal atom that is added, bare or in a complex, may bond to spectators, and not if one of its ligands is their like. Any other bond to one counts as another species, and so as another step. Whether such a layer would form, or last at a process's temperature, isn't tested here. Each reactant and product is at its lowest found, in a cell of its own with the whole layer. But Si2Cl6* was sought by landing the free molecule, so a lower form may lie behind a barrier. A path may pass through such a form, and the values still count from the given one.", "the_layer_alone_in_rev-vdW-DF2": {"copies_by_their_bonds": {"Br to 1 Nb and 1 Si": 6, "Br to 1 Si": 2}}, "search": "The learned potential PET-MAD began 18 scans and 40 guesses with the bonds half made, tried tops in 96 further arrangements of the spectators, and refined the lowest. DFT tried 2 of its lowest paths, and a lower one may exist. Moves between sites, of the spectators too, are taken to be faster than the step.", "known_errors": ["Against 15 barriers of small molecules on Ru, Rh, Ir and NiAl, derived from measurements (three are those of functionals that match molecular beams, one of them RPBE), the mean absolute error was 0.41 eV (46% of the mean size) in rev-vdW-DF2, 0.50 (55%) in r²SCAN+rVV10, 0.35 (39%) in optB88-vdW and 0.16 (18%) in RPBE. On average rev-vdW-DF2 put the 7 from the gas 0.56 eV (77%) too low, the 5 splittings on the surface 0.29 eV (31%) too low and the 3 recombinations 0.28 eV (22%) too high. In rev-vdW-DF2, 29 differences between them of over 0.2 eV (0.87 on average) were 58% off, and 86% had the right sign. So rev-vdW-DF2 missed our pass mark (0.2 eV and 25%, with differences under 50% off and 85% right in sign). RPBE met it. Trends between faces are barely tested. No measured case had a halogen, a precursor or a large ligand, or was on Mo or a silicide.", "That check is of clean faces. Among spectators only two values were checked, water's binding among O on Ru and CO's barrier to burning among O on Rh (with 0.44 of a layer, against the measured 0.5), and the mean absolute error was 0.18 eV (20% of the mean size) in rev-vdW-DF2, 0.33 (37%) in r²SCAN+rVV10, 0.18 (21%) in optB88-vdW and 0.27 (30%) in RPBE. These are too few for a pass.", "A lower arrangement may exist. A fragment that is no step's reactant has seldom had such a start.", "Of 161 random states and tops on covered faces, a search twice as long from another seed found one lower by over 0.1 eV for 29 (18%), by 1.12 eV at most, and only a higher one for 25. It found one for 1 of the 2 that had none.", "In 14 random cases with no spin in the narrower cells, VASP's r²SCAN+rVV10 gave the saddles' heights over their two ends within 0.008 eV of this program's on average (1.0% of their mean size), and 0.04 eV at worst."], "outcome": "The top is a saddle that was converged on DFT's forces, with a negative curvature along its mode. DFT relaxations from its two sides gave the structures before and after it. Those could stop at 0.05 eV/Å, so either may be a shelf and no true minimum. It's the highest point of a path of several stages, not all of which DFT followed.", "top_above_the_reactants_eV": {"covered": {"rev-vdW-DF2": 0.94, "r²SCAN+rVV10": 1.08, "optB88-vdW": 0.97, "RPBE": 1.67, "range": "0.73 eV, 63% of their mean size (0.14 eV without RPBE)"}, "clean": {"rev-vdW-DF2": 0.29, "r²SCAN+rVV10": 0.4, "optB88-vdW": 0.33, "RPBE": 0.71}}, "top_above_the_free_molecule_eV": {"covered": {"rev-vdW-DF2": 0.39, "r²SCAN+rVV10": 0.51, "optB88-vdW": 0.23, "RPBE": 2.07, "range": "1.84 eV, 230% of their mean size (0.28 eV without RPBE)", "signs": "agree"}, "clean": {"rev-vdW-DF2": -0.23, "r²SCAN+rVV10": -0.14, "optB88-vdW": -0.34, "RPBE": 1.14}}, "rise_of_the_top_from_the_clean_face_eV": {"rev-vdW-DF2": 0.62, "r²SCAN+rVV10": 0.64, "optB88-vdW": 0.56, "RPBE": 0.93, "range": "0.37 eV, 54% of their mean size (0.08 eV without RPBE)", "signs": "agree"}, "rates": {"about": "By transition-state theory, at kT/h over the highest in free energy of the top and the two sides, with no tunnelling, diffusion or count of equivalent paths. Where two fragments meet, a constant is per site, and is to be multiplied by both coverages. The adsorbate's atoms vibrate harmonically on a rigid slab, with imaginary modes and those under 50 cm⁻¹ raised to that, which understates the entropy of what is loosely bound. They leave out the layer's own vibrations and the entropy of its arrangements. The products apart have no energy here, so no rise to them is counted.", "°C": [200, 300, 400], "forward": {"rev-vdW-DF2_zero_point_change_to_the_top_eV": -0.03, "rev-vdW-DF2_prefactor_over_the_top_at_300_°C_per_s": "6.2e+11", "log10_rate_constant_per_s": {"rev-vdW-DF2": [2.1, 3.8, 5.0], "r²SCAN+rVV10": [0.6, 2.6, 4.0], "optB88-vdW": [1.8, 3.5, 4.8], "RPBE": [-5.7, -2.6, -0.5], "range": [7.8, 6.4, 5.5], "range_without_RPBE": [1.5, 1.2, 1.0]}}, "from_the_gas": {"about": "Of an ideal gas that is trapped at every collision, and then either leaves or takes this step, on 15 sites a nm². It assumes a free way to where the path begins, which may be a ready hole in the layer, so the real chance may be orders of magnitude lower.", "collisions_per_site_and_s_at_10_Pa": [4900.0, 4500.0, 4100.0], "log10_chance_per_collision_if_the_way_in_is_free": {"rev-vdW-DF2": [-9.6, -8.7, -8.0], "r²SCAN+rVV10": [-10.9, -9.8, -8.9], "optB88-vdW": [-7.9, -7.3, -6.8], "RPBE": [-27.5, -23.5, -20.6], "range": [19.6, 16.2, 13.8], "range_without_RPBE": [3.0, 2.5, 2.1]}}}, "in_rev-vdW-DF2": {"apart": {"Si2Cl6*": "it lies clear of the slab"}, "along_the_path": {"before": {"eV_against_the_top_on_the_structures_mesh": -0.88, "parting_Si2–Cl4_Å": 2.05, "bonded": "it lies clear of the slab"}, "top": {"eV_against_the_top_on_the_structures_mesh": 0.0, "parting_Si2–Cl4_Å": 2.2, "bonded": "Si to 1 Si"}, "after": {"eV_against_the_top_on_the_structures_mesh": -0.52, "parting_Si2–Cl4_Å": 2.93, "bonded": "Si to 1 Si; Cl to 1 Si"}}, "at_the_top": {"bonds_to_the_slab_Å": {"Si2–Si(s)": [2.58]}, "own_bonds_Å": {"Cl1–Si2": 2.1, "Si2–Cl3": 2.16, "Si2–Cl4": 2.2, "Si2–Si5": 2.37, "Si5–Cl6": 2.06, "Si5–Cl7": 2.07, "Si5–Cl8": 2.06}, "bader_charge_e": -0.46, "bader_charges_e": {"Cl1": -0.73, "Si2": 1.82, "Cl3": -0.7, "Cl4": -0.68, "Si5": 2.02, "Cl6": -0.72, "Cl7": -0.73, "Cl8": -0.72}, "work_function_eV": {"the_layer_alone": 4.96, "with_it": 5.78}, "wavenumbers_cm-1": "6i 15 22 27 51 60 78 82 110 117 126 148 153 156 193 196 198 278 347 423 476 537 549 554", "to_the_nearest_spectators_Å": ["Cl4–Br(l) 3.28", "Cl1–Br(l) 3.32", "Cl3–Br(l) 3.44"], "structure_Å": "Cl1 0.00 0.00 2.72; Si2 -1.69 1.23 2.55; Cl3 -1.07 3.30 2.56; Cl4 -3.37 -0.12 2.12; Si5 -2.33 1.28 4.83; Cl6 -0.87 2.16 5.99; Cl7 -4.08 2.35 5.10; Cl8 -2.63 -0.62 5.57; Si(s) -1.74 1.56 -0.01; Br(l) -4.95 -3.00 2.12; Br(l) 2.91 0.40 1.18; Br(l) -1.56 6.56 1.57"}}, "notes": ["The two faces' tops are bound in unlike ways, so their difference includes a change of path.", "In RPBE the reactant lies above the free molecule at this structure, so barriers and rates from that state mean little there."], "notes_on_the_results": {"doubts": ["Si2Cl6*, with the layer, moves an atom of the slab by about 0.77 Å, so it doesn't simply lie on the face as that was cut."]}, "run_times": ["a search for a fragment's layers with the learned potential PET-MAD (109 atoms): 3,248 s on 16 vCPUs (AMD EPYC).", "anneals by molecular dynamics, and relaxations with a learned potential, and not DFT (95 atoms): 100 s on one shared H100.", "relaxations with a learned potential, and not DFT (95 atoms): 2 s on one shared H100.", "rev-vdW-DF2 relaxation of a slab in our DFT code, 5 runs (95 atoms): 89 to 302 s each on 16 vCPUs (AMD EPYC, Intel Xeon).", "rev-vdW-DF2 single point on a slab in our DFT code, with a search for lower electronic states, 4 runs (95 to 103 atoms): 86 to 611 s each on 16 vCPUs (AMD EPYC, Intel Xeon).", "a search for a fragment's poses with the learned potential PET-MAD (95 atoms): 624 s on 16 vCPUs (AMD EPYC).", "a search for a step's saddles with the learned potential PET-MAD, 2 runs (95 to 103 atoms): 2,530 to 4,444 s each on 16 vCPUs (AMD EPYC, Intel Xeon).", "a search for a fragment's poses among spectators with the learned potential PET-MAD (103 atoms): 637 s on 16 vCPUs (AMD EPYC).", "rev-vdW-DF2 search for a saddle and its ends in our DFT code, with the learned potential PET-MAD choosing the steps (103 atoms): 5,715 s on 16 vCPUs (AMD EPYC).", "r²SCAN+rVV10 single point on a slab in our DFT code, with a search for lower electronic states, 2 runs (95 to 103 atoms): 137 to 243 s each on 16 vCPUs (AMD EPYC).", "optB88-vdW single point on a slab in our DFT code, with a search for lower electronic states, 2 runs (95 to 103 atoms): 38 to 82 s each on 16 vCPUs (AMD EPYC, Intel Xeon).", "RPBE single point on a slab in our DFT code, with a search for lower electronic states, 2 runs (95 to 103 atoms): 33 to 64 s each on 16 vCPUs (AMD EPYC, Intel Xeon).", "rev-vdW-DF2 force constants of an adsorbate by finite differences in our DFT code, 2 runs (103 atoms): 367 to 1,002 s each on 16 vCPUs (AMD EPYC, Intel Xeon)."]}